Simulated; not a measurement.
{"title": "On MgCl₂(10-14), one Mg atom takes 1 H in exchange for the surface's halide", "sort": "ligand exchange", "process": "A model of a step in thermal atomic layer etching. Materials and reagents are varied systematically, so this pair needn't be a known or workable etch.", "surface": "MgCl₂(10-14). The reacting atom is one of the top Mg atoms, chosen for its low coordination. It starts with 5 Cl as neighbours, of which no Cl is terminal.", "notation": "Each energy is that of its equation's right side less the left, so it's negative where energy is released. What isn't in square brackets is a gas.", "series": [{"series": "On chlorides, heavier halides and chlorinated surfaces, a metal atom takes 1 H in exchange for the surface's halide", "what_changes": "the surface", "here": "MgCl₂(10-14)"}, {"series": "On the (10-14) face of a dichloride of the CdCl₂ type, a metal atom takes 1 H in exchange for the surface's halide", "what_changes": "the compound", "here": "MgCl₂"}, {"series": "On MgCl₂(10-14), one Mg atom takes 1 of an anionic ligand in exchange for the surface's halide", "what_changes": "the ligand", "here": "H"}, {"series": "On MgCl₂(10-14), one Mg atom takes one H after another", "what_changes": "their number", "here": 1}], "method": {"slab": "The slab was cut from the crystal, at r²SCAN+rVV10's lattice, as a stoichiometric and nonpolar one whose ending the learned potential PET-MAD chose. Both its sides were relaxed in r²SCAN+rVV10 before its lowest atoms were held. For this record DFT relaxed all but the 18 held atoms of the slab's 72 (Mg₂₄Cl₄₈), in a periodic cell of 13.03 by 13.03 Å at 113° (1.56 nm²) that is 27.5 Å high.", "dft": "Plane-wave PAW DFT in our DFT code, with a cutoff of 570 eV (around which the plane waves fade out), the Γ point alone, Gaussian smearing of 0.02 eV and a dipole correction. Each gas is one molecule in a box, at the same cutoff. Structures were converged on r²SCAN+rVV10's own forces, to 0.03 eV/Å unless a doubt says otherwise, by our optimiser, in which a learned potential only chooses the next point. Each energy is then a single point with a search for lower electronic states, magnetic ones included. The values in HSE06-D3(BJ), rev-vdW-DF2, RPBE and ωB97M-V are such single points on r²SCAN+rVV10's structures, and not those methods' own minima or saddles. RPBE has no dispersion term, so can put a state that dispersion binds, as it does a large adsorbed molecule, far too high.", "search": "Each changed surface was searched with the potential PET-MAD-S 1.6, learned from r²SCAN without spin, with D3(BJ) added, in 144 to 480 relaxations from random starts, short hot dynamics, ligands placed anew and hops of anions. Only forms in which every ligand is whole and bonded to the reacting atom, and no other metal atom has moved by over 1.6 Å, were counted. Those counts include a deeper search, from new starts and with more moves of anions, for the surface without its Mg atom and 2 Cl. The vacancy was also searched without the limit on moves, which gained 0.1 eV at most. Molecules' shapes and spins were searched with the learned potential OrbMol-v2. DFT relaxed the lowest one or few of each, and its own lowest is given. A lower form may exist.", "crystal": "The bulk crystal is MgCl₂ in the space group R-3m, relaxed in r²SCAN+rVV10, with a 7×7×7 mesh of k-points."}, "known_errors": ["This sort missed our check against the temperatures at which chlorosilanes and TiCl₄ begin to etch fluoride powders, which tests only an order. Over 17 cases, the energy of an atom's whole removal from one flat face in r²SCAN+rVV10 put 28 of 38 like pairs (74%) in the measured order, where the mark was 75% and chance gives 50%. Those cases rest on seven slabs, and no other ligand or sort of surface was tested.", "A search with twice the effort and another seed led DFT to a form of one of the changed surfaces over 0.1 eV lower in 11 of 46 repeated cases (by up to 1.33 eV). Those repeats were made without any deeper search. On halides, slabs with 1.5 to 2.1 times the atoms changed 12 cases' energies by 0.076 eV on average (2.1% of their mean size), and by at most 0.22. VASP, on the same structures and where it found the same total moments, changed 26 cases' energies by 0.035 eV on average (1.3% of their mean size), and by at most 0.18. A finer k-mesh changed 24 cases' energies by 0.007 eV on average (0.2% of their mean size), and by at most 0.08.", "With two or more ligands on the atom, one search alone can miss a far lower form. ", "Molecules and crystals passed our check of the changes between like cases, against measured or tabulated enthalpies, which include the vibrations that these energies lack. r²SCAN+rVV10's mean errors, with their shares of the enthalpies' mean size, were 0.17 eV (5%) for 19 sublimations of halides, 0.10 eV (9%) for 13 gaseous dimers and adducts, 0.31 eV (33%) for 9 gas reactions that each exchange two to four F for Cl (half of it from InF₃ alone) and 0.33 eV (35%) for 4 reactions that form gaseous acetylacetonates. In the first two groups its values mostly lie above the enthalpies. On r²SCAN+rVV10's structures the four shares were 4, 8, 50 and 52% in HSE06-D3(BJ); 11, 10, 39 and 46% in rev-vdW-DF2; 43, 42, 41 and 53% in RPBE; 4, 5, 35 and 24% in ωB97M-V.", "Energies are electronic ones, extrapolated to no smearing, with no zero-point, thermal or entropy terms and no spin–orbit coupling. They hold for this slab and coverage, and the slab's size wasn't varied for this case.", "These are differences between minima. No barrier was calculated, nor any decomposition of the ligands, and each gas is the one written molecule, though some would condense or form larger ones."], "values": [{"quantity": "energy to take up the last ligand from its acid", "definition": "[the starting surface] + H₂ → [the surface with 1 H on its Mg atom and 1 Cl fewer] + HCl", "eV": {"r²SCAN+rVV10": 2.29, "HSE06-D3(BJ)": 2.22, "rev-vdW-DF2": 2.12, "RPBE": 1.82, "ωB97M-V": 2.21}, "agreement": "The 4 methods with dispersion agree on the sign, and span 0.17 eV, or 7% of r²SCAN+rVV10's value. RPBE, without dispersion, has the same sign as r²SCAN+rVV10."}, {"quantity": "energy for the atom to leave with its ligands", "definition": "[the surface with 1 H on its Mg atom and 1 Cl fewer] → [the surface without its Mg atom and 2 Cl] + MgHCl", "eV": {"r²SCAN+rVV10": 2.98, "HSE06-D3(BJ)": 3.04, "rev-vdW-DF2": 2.69, "RPBE": 1.88, "ωB97M-V": 2.95}, "agreement": "The 4 methods with dispersion agree on the sign, and span 0.35 eV, or 12% of r²SCAN+rVV10's value. RPBE, without dispersion, has the same sign as r²SCAN+rVV10."}, {"quantity": "energy for the atom to leave as its plain halide", "definition": "[the starting surface] → [the surface without its Mg atom and 2 Cl] + MgCl₂", "eV": {"r²SCAN+rVV10": 3.39, "HSE06-D3(BJ)": 3.48, "rev-vdW-DF2": 3.07, "RPBE": 1.98, "ωB97M-V": 3.39}, "agreement": "The 4 methods with dispersion agree on the sign, and span 0.41 eV, or 12% of r²SCAN+rVV10's value. RPBE, without dispersion, has the same sign as r²SCAN+rVV10."}, {"quantity": "energy of the whole removal from this site", "definition": "[the starting surface] + H₂ → [the surface without its Mg atom and 2 Cl] + MgHCl + HCl", "eV": {"r²SCAN+rVV10": 5.27, "HSE06-D3(BJ)": 5.26, "rev-vdW-DF2": 4.81, "RPBE": 3.7, "ωB97M-V": 5.16}, "agreement": "The 4 methods with dispersion agree on the sign, and span 0.46 eV, or 9% of r²SCAN+rVV10's value. RPBE, without dispersion, has the same sign as r²SCAN+rVV10."}, {"quantity": "energy of the whole removal from the bulk crystal", "definition": "[one Mg atom's share of the bulk crystal] + H₂ → MgHCl + HCl", "eV": {"r²SCAN+rVV10": 4.59, "HSE06-D3(BJ)": 4.56, "rev-vdW-DF2": 4.16, "RPBE": 3.25, "ωB97M-V": 4.47}, "agreement": "The 4 methods with dispersion agree on the sign, and span 0.43 eV, or 9% of r²SCAN+rVV10's value. RPBE, without dispersion, has the same sign as r²SCAN+rVV10."}], "states": {"about": "All of these are r²SCAN+rVV10's, unless a key names another method. An atom's number is its place in the cell, and a bonded neighbour is any atom within about 1.3 times the sum of the covalent radii. A slab's gap and edges are those of the whole thin slab at its k-points, surface states and underside included, so they aren't the material's own. Where a molecule has no bound empty level, its LUMO is a state of its box. The dipole is the whole cell's, and is positive where its positive end is on top. Numbers differ from state to state. Positions are those of the reacting atom, its ligands and their bonded neighbours, or of the atoms around a vacancy, with the vacuum along +z.", "each": [{"state": "the starting surface", "formula": "Mg₂₄Cl₄₈", "bonded_neighbours_Å": {"Mg24": "Cl66 2.39, Cl61 2.39, Cl48 2.44, Cl58 2.56, Cl59 2.56"}, "bonds_that_tie_it_to_the_surface_Å": {"Mg24": [2.39, 2.39, 2.44, 2.56, 2.56]}, "bader_charges_e": {"Mg24": 1.74}, "gap_eV": {"r²SCAN+rVV10": 6.11, "HSE06-D3(BJ)": 6.69}, "band_edges_from_the_vacuum_eV": {"r²SCAN+rVV10": {"highest_filled": -7.84, "lowest_empty": -1.73}, "HSE06-D3(BJ)": {"highest_filled": -8.43, "lowest_empty": -1.74}}, "dipole_e_Å": 0.01, "positions_Å": "Mg24 9.83 1.74 13.87; Cl48 9.98 1.96 11.45; Cl58 9.31 4.24 13.98; Cl59 12.34 2.24 13.98; Cl61 10.53 -0.49 14.39; Cl66 7.51 1.51 14.39"}, {"state": "the surface with 1 H on its Mg atom and 1 Cl fewer", "formula": "Mg₂₄HCl₄₇", "other_starts_relaxed_by_dft_lie_higher_by_eV": [0.02, 0.09, 0.09], "bonded_neighbours_Å": {"Mg24": "H72 1.88, Cl61 2.39, Cl48 2.43, Cl58 2.55, Cl59 2.69"}, "bonds_that_tie_it_to_the_surface_Å": {"Mg24": [2.39, 2.43, 2.55, 2.69]}, "ligands'_bonds_to_metal_atoms_Å": ["H: H72–Mg23 1.89, H72–Mg24 1.88"], "rise_from_its_starting_place_Å": -0.04, "bader_charges_e": {"Mg24": 1.72, "H72": -0.8}, "gap_eV": {"r²SCAN+rVV10": 5.78, "HSE06-D3(BJ)": 6.3}, "band_edges_from_the_vacuum_eV": {"r²SCAN+rVV10": {"highest_filled": -7.39, "lowest_empty": -1.62}, "HSE06-D3(BJ)": {"highest_filled": -7.93, "lowest_empty": -1.63}}, "dipole_e_Å": 0.08, "positions_Å": "Mg23 6.94 3.60 13.83; Mg24 9.64 1.80 13.83; Cl48 9.96 2.00 11.43; Cl58 9.37 4.33 13.97; Cl59 12.29 2.24 13.97; Cl61 10.38 -0.41 14.37; H72 7.79 1.94 14.12"}, {"state": "H₂", "formula": "H₂", "bonded_neighbours_Å": {"H1": "H2 0.74"}, "bader_charges_e": {"H1": 0.0, "H2": 0.0}}, {"state": "HCl", "formula": "HCl", "bonded_neighbours_Å": {"H1": "Cl2 1.28"}, "bader_charges_e": {"H1": 0.29, "Cl2": -0.29}}, {"state": "the surface without its Mg atom and 2 Cl", "formula": "Mg₂₃Cl₄₆", "bonded_neighbours_Å": {"Cl46": "Mg20 2.39, Mg17 2.39", "Cl63": "Mg23 2.30, Mg17 2.50", "Cl57": "Mg15 2.29, Mg20 2.50", "Mg17": "Cl46 2.39, Cl63 2.50, Cl49 2.51, Cl56 2.58, Cl44 2.59, Cl32 2.61", "Mg23": "Cl63 2.30, Cl62 2.34, Cl56 2.39, Cl54 2.40", "Mg15": "Cl57 2.29, Cl59 2.34, Cl47 2.39, Cl58 2.40", "Cl56": "Mg23 2.39, Mg14 2.50, Mg17 2.58", "Mg14": "Cl44 2.46, Cl31 2.47, Cl40 2.47, Cl56 2.50, Cl41 2.53, Cl54 2.54"}, "gap_eV": {"r²SCAN+rVV10": 5.61, "HSE06-D3(BJ)": 6.21}, "dipole_e_Å": 0.23, "positions_Å": "Mg14 6.40 6.47 11.41; Mg15 13.34 -0.01 13.90; Mg17 9.42 4.27 11.63; Mg23 6.79 4.21 13.86; Cl46 9.98 1.95 11.47; Cl56 6.86 4.01 11.48; Cl57 12.39 2.07 14.11; Cl63 9.07 4.16 14.10"}, {"state": "MgHCl", "formula": "MgHCl", "bonded_neighbours_Å": {"Mg1": "H2 1.69, Cl3 2.19"}, "bader_charges_e": {"Mg1": 1.61, "H2": -0.74, "Cl3": -0.87}, "homo_lumo_gap_eV": {"r²SCAN+rVV10": 6.08, "HSE06-D3(BJ)": 6.46}, "positions_Å": "Mg1 8.25 7.98 8.08; H2 9.85 7.84 8.58; Cl3 6.17 8.16 7.43"}, {"state": "MgCl₂", "formula": "MgCl₂", "bonded_neighbours_Å": {"Mg1": "Cl3 2.17, Cl2 2.17"}, "bader_charges_e": {"Mg1": 1.7, "Cl3": -0.85}}]}, "run_times": ["r²SCAN+rVV10 relaxation in our DFT code, with the learned potential PET-MAD choosing the steps, 7 runs (69 to 72 atoms): 32 to 104 s each on 16 vCPUs (AMD EPYC, Intel Xeon).", "r²SCAN+rVV10 single point in our DFT code, with a search for lower electronic states, 7 runs (69 to 72 atoms): 41 to 125 s each on 16 vCPUs (AMD EPYC, AMD EPYC 9755, Intel Xeon).", "search for low forms with the learned potential PET-MAD and D3(BJ), 5 runs (69 to 72 atoms): 470 to 1,214 s each on 16 vCPUs (AMD EPYC, Intel Xeon).", "search for low forms with the learned potential PET-MAD and D3(BJ) (72 atoms): 711 s on 32 vCPUs (AMD EPYC).", "rev-vdW-DF2 single point in our DFT code, with a search for lower electronic states, 4 runs (69 to 72 atoms): 30 to 43 s each on 16 vCPUs (AMD EPYC).", "RPBE single point in our DFT code, with a search for lower electronic states, 4 runs (69 to 72 atoms): 20 to 26 s each on 16 vCPUs (AMD EPYC).", "HSE06-D3(BJ) single point in our DFT code, with a search for lower electronic states, 3 runs (69 to 72 atoms): 12 to 16 s each on one H200.", "ωB97M-V single point in our DFT code, with a search for lower electronic states, 3 runs (69 to 72 atoms): 26 to 29 s each on one H200.", "HSE06-D3(BJ) single point in our DFT code, with a search for lower electronic states (72 atoms): 145 s on 16 vCPUs (AMD EPYC).", "ωB97M-V single point in our DFT code, with a search for lower electronic states (72 atoms): 578 s on 16 vCPUs (AMD EPYC).", "search for a molecule's low forms with the learned potential OrbMol-v2, 4 runs (2 to 3 atoms): 8 to 16 s each on 8 vCPUs (AMD EPYC).", "r²SCAN+rVV10 relaxation of a molecule in our DFT code, with the learned potential OrbMol-v2 choosing the steps, 4 runs (2 to 3 atoms): 10 to 39 s each on 16 vCPUs (AMD EPYC, Intel Xeon).", "r²SCAN+rVV10 single point of a molecule in our DFT code, with a search for lower electronic states, 4 runs (2 to 3 atoms): 36 to 104 s each on 8 vCPUs (AMD EPYC, Intel Xeon).", "rev-vdW-DF2 single point of a molecule in our DFT code, with a search for lower electronic states, 4 runs (2 to 3 atoms): 16 to 39 s each on 8 vCPUs (AMD EPYC, Intel Xeon).", "RPBE single point of a molecule in our DFT code, with a search for lower electronic states, 4 runs (2 to 3 atoms): 8 to 16 s each on 8 vCPUs (AMD EPYC, Intel Xeon).", "HSE06-D3(BJ) single point of a molecule in our DFT code, with a search for lower electronic states, 4 runs (2 to 3 atoms): 17 to 40 s each on 8 vCPUs (AMD EPYC, Intel Xeon).", "ωB97M-V single point of a molecule in our DFT code, with a search for lower electronic states, 4 runs (2 to 3 atoms): 52 to 227 s each on 8 vCPUs (AMD EPYC, Intel Xeon).", "r²SCAN+rVV10 single point of the bulk crystal in our DFT code, with a search for lower electronic states (3 atoms): 4 s on 16 vCPUs (AMD EPYC).", "rev-vdW-DF2 single point of the bulk crystal in our DFT code, with a search for lower electronic states (3 atoms): 4 s on 16 vCPUs (AMD EPYC).", "RPBE single point of the bulk crystal in our DFT code, with a search for lower electronic states (3 atoms): 4 s on 16 vCPUs (AMD EPYC).", "HSE06-D3(BJ) single point of the bulk crystal in our DFT code, with a search for lower electronic states (3 atoms): 69 s on 16 vCPUs (AMD EPYC).", "ωB97M-V single point of the bulk crystal in our DFT code, with a search for lower electronic states (3 atoms): 16 s on one H200."]}